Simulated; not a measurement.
{"formula": "Ba4As2ICl", "space_group": "P2/m", "property": "effective masses", "method": {"name": "r²SCAN+rVV10 without spin–orbit coupling or phonons, as the bare bands' conductivity masses, averaged over each edge's carriers at 300 K", "program": "The DFT code and BoltzTraP2 26.3.1", "known_error": "We have no test on bands as narrow as its holes', whose masses depend strongly on the functional, and whose real carriers often hop as small polarons, while in our tests the electrons' masses of 12 semiconductors were 8% off HSE06's."}, "notes": ["A carrier's mass is the harmonic mean over directions.", "The distance to the next band is the least at one k-point, among the states within 0.1 eV of the edge.", "Spin–orbit coupling on its heavy atoms can change the masses markedly.", "The remaining notes are on the crystal's structure and ground state.", "The gap in r²SCAN+rVV10 is typically 20 to 30% too narrow, by our tests."], "structure": {"cell": {"a": 8.273, "b": 4.774, "c": 8.348, "beta": 109.3}, "sites": [["Ba", "2m", 0.2675, 0, 0.7858], ["Ba", "2n", 0.2454, 0.5, 0.2189], ["As", "1a", 0, 0, 0], ["As", "1e", 0.5, 0.5, 0], ["I", "1f", 0, 0.5, 0.5], ["Cl", "1g", 0.5, 0, 0.5]], "relaxed_in": "r²SCAN+rVV10", "starting_structure": "a calculated one from the Alexandria database"}, "values": {"electron_mass_mₑ": 0.47, "electron_masses_by_direction_mₑ": {"at 13° from [101]": 0.45, "along b": 0.46, "at 14° from [10−1]": 0.51}, "electron_density_of_states_mass_mₑ": 0.91, "effective_density_of_conduction_states_at_300_K_per_cm3": 2.2e+19, "conduction_bottom_at": "Γ", "distance_to_the_next_conduction_band_eV": 0.02, "hole_mass_mₑ": 3.0, "hole_masses_by_direction_mₑ": {"along b": 1.2, "at 9° from [101]": 9.7, "at 8° from [10−1]": 38}, "hole_density_of_states_mass_mₑ": 5.6, "effective_density_of_valence_states_at_300_K_per_cm3": 3.3e+20, "valence_top_at": "Γ", "distance_to_the_next_valence_band_eV": 0.02}, "ground_state": {"method": "r²SCAN+rVV10", "program": "dft", "energy_above_hull_meV_per_atom": 20, "magnetic_order": "none"}, "run_times": {"this_property": ["r²SCAN+rVV10 single point with band energies, 6 runs (8 atoms, 32 k-points): from 11 s (bands at 52 k-points) to 25 s (bands at 281 k-points) on 16 vCPUs (Intel Xeon), summing to 1.8 min.", "BoltzTraP2, band interpolation and Boltzmann transport (8 atoms, 6 bands, 815 irreducible k-points): 21 s on 4 vCPUs (AMD EPYC).", "Together these used 29 vCPU-minutes."]}}